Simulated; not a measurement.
{"formula": "Ba4Zr3S10", "space_group": "I4/mmm", "property": "spin–orbit splittings at the band edges", "method": {"name": "r²SCAN with spin–orbit coupling", "program": "dft", "known_error": "In our tests on 11 semiconductors with no atom heavier than tellurium, r²SCAN's split-off energies were typically 5% under the measured ones (in Carrier and Wei, arXiv:cond-mat/0403409), while its gaps are usually too narrow, and its spin splittings have had only one test against measurement (Sakano et al., arXiv:1205.3005)."}, "notes": ["The bands, and so the gap, were made self-consistent with spin–orbit coupling, with no atom moved.", "The crystal has an inversion, which with time reversal keeps every level twofold, so no band's spins are split.", "Coordinates of k are in the reciprocal axes of the conventional cell."], "caution": "The crystal's structure or ground state is in some doubt; see the notes after the results.", "values": {"r²SCAN_gap_without_the_coupling_eV": 0.74, "r²SCAN_gap_with_the_coupling_eV": 0.74, "valence_top_at": "zone-boundary point k = (0.5, 0.5, 0)", "conduction_bottom_at": "Γ", "valence_spin_splitting_meV": 0, "valence_spin_splitting_coefficient_α_eV_Å": 0, "conduction_spin_splitting_meV": 0, "conduction_spin_splitting_coefficient_α_eV_Å": 0}, "structure": {"cell": {"a": 5.001, "c": 35.607}, "sites": [["Ba", "4e", 0, 0, 0.3001], ["Ba", "4e", 0, 0, 0.4322], ["Zr", "2a", 0, 0, 0], ["Zr", "4e", 0, 0, 0.143], ["S", "4c", 0, 0.5, 0], ["S", "4e", 0, 0, 0.0705], ["S", "4e", 0, 0, 0.2132], ["S", "8g", 0, 0.5, 0.1392]], "relaxed_in": "r²SCAN+rVV10", "starting_structure": "a calculated one from the Materials Project"}, "ground_state": {"method": "r²SCAN+rVV10", "program": "dft", "energy_above_hull_meV_per_atom": 13, "magnetic_order": "none"}, "notes_on_the_results": {"notes": ["Without the coupling, the conduction edge at Γ has three levels within 213 meV. With it, the second pair of levels there lies 18 meV higher than the first, and the third 214 meV higher. The closest fit to one threefold level has a split-off energy of 7.5 meV. That doesn't count as a value, since unrelated levels can fit so small an energy by chance.", "Without the coupling, the valence edge isn't a threefold level that lies clear of the other bands, so it gets no split-off energy.", "The remaining notes are on the crystal's structure and ground state.", "At its size, the gap in r²SCAN+rVV10 is typically 20 to 40% too narrow, by our tests, and can be under half the real one."]}, "run_times": {"this_property": ["r²SCAN single point, 2 runs (17 atoms): 7 s (25 k-points) and 19 s (128 k-points) on 4 vCPUs (AMD EPYC).", "r²SCAN single point with band energies (17 atoms, 49 k-points, bands at 44 k-points): 9 s on 16 vCPUs (AMD EPYC).", "r²SCAN single point with band energies (17 atoms, 49 k-points, bands at 7 k-points): 13 s on 4 vCPUs (AMD EPYC).", "r²SCAN+SOC single point with band energies (17 atoms, 49 k-points, with a search for the band edges): 4.2 min on 16 vCPUs (AMD EPYC).", "Together these used 72 vCPU-minutes."]}}